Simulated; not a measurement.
{"formula": "Ge2SiO6", "space_group": "C2/c", "property": "point defect", "of": {"defect": "Mn on Ge's site"}, "method": {"name": "r²SCAN supercell at one k-point, searched from several starting structures in PBEsol, corrected for its size, and set against HSE06's band edges", "program": "VASP 6.6.1, with our DFT code for the band edges and the permittivity, and pydefect 0.10.1 for the correction", "known_error": "Twenty-nine levels of Ti to Cu, nearly all in tetrahedral semiconductors, were 0.2 eV from measured ones on average, but both in gaps of over 3.5 eV were 0.8 too high; formation energies were 0.5 eV off for Schottky and Frenkel pairs, nearly all in halides, and a like calculation of neutral oxygen vacancies was 0.8 eV off."}, "notes": ["Charges from +3 to −3 were calculated, in a supercell of 72 atoms whose images lie 10.6 Å apart. There, at one mean-value k-point, away from Γ, VASP relaxed 39 defect structures with PBEsol, and then, with r²SCAN, the best at each charge that the defect held. A relaxation stops, often at its first step in the second functional, once it is predicted to gain under 4 meV more in the first or 8 meV in the second, and that gain is counted. One that runs out of steps may have up to 50 meV left. The size correction (after Kumagai and Oba) uses a static permittivity of 4.0 to 5.1 by axis.", "Only the nearest neighbours are listed, so longer bonds may be left out.", "The remaining notes are on the crystal's structure and ground state.", "The crystal's structure is within 0.1 Å of space group Ibam.", "The gap in r²SCAN is typically 20 to 30% too narrow, by our tests."], "caution": "Some of these results are doubtful; see the notes after them.", "structure": {"cell": {"a": 10.689, "b": 11.198, "c": 5.162, "beta": 118.77}, "sites": [["Ge", "8f", 0.2495, 0.0839, 0.378], ["Si", "4e", 0, 0.2509, 0.25], ["O", "8f", 0.0983, 0.3329, 0.537], ["O", "8f", 0.0989, 0.169, 0.1604], ["O", "8f", 0.2485, 0.0496, 0.7076]], "relaxed_in": "r²SCAN", "starting_structure": "a calculated one from the Alexandria database"}, "values": {"stable_charges": null, "transition_levels": null}, "ground_state": {"method": "r²SCAN", "program": "our DFT code", "energy_above_hull_meV_per_atom": 76, "magnetic_order": "none"}, "notes_on_the_results": {"notes": ["The band edges are HSE06's, by our DFT code, 5.9 eV apart. Aligned by the mean electrostatic potential, HSE06's valence-band top lies 0.87 eV below r²SCAN's, and its conduction-band bottom 0.36 eV above r²SCAN's, whose gap is 4.68 eV with the supercell's settings. Unless it is said below, a deep level stays put while those edges move, so its depth changes by that edge's shift.", "The defect's levels aren't settled, since at a charge of −2 and −3 the whole cell rearranged. Started from the same rearrangement, the perfect supercell gains nothing that matters in PBEsol, so the rearrangement is the defect's own, and reaches too far for this cell.", "The study goes on without counting those runs of the defect, so none of the numbers below is settled. That leaves no calculated state at a charge of −2 and −3, though one there may be stable. It may lie far lower, so any formation energy below may be far too high, and any charge beyond those that were calculated is a guess. As the Fermi level rises through the gap, the defect's charge goes from +1 to 0, then −1. (+1/0) lies 2.13 eV above the valence-band top and 3.77 eV below the conduction-band bottom. (0/−1) lies 3.88 eV above the valence-band top and 2.02 eV below the conduction-band bottom.", "At a charge of +1, with two unpaired electrons and 88% of the atoms' spin on one Mn, it has 4 O at 1.69 Å, where Ge had 4 O at 1.74 Å. At a charge of 0, with three unpaired electrons and 92% of the atoms' spin on one Mn, it has 4 O at 1.76 Å, where Ge had 4 O at 1.74 Å. At a charge of −1, with four unpaired electrons and 94% of the atoms' spin on one Mn, it has 4 O at 1.81 to 1.95 Å, where Ge had 4 O at 1.74 Å.", "Formation energy, not settled: 1.53 eV with the Fermi level in mid-gap (−0.60 eV at the valence-band top and −0.49 eV at the conduction-band bottom), under the conditions of growth that favour the defect most, with chemical potentials, counted from the elements at 0 K, of −3.82 eV for Mn and −3.25 eV for Ge, in equilibrium with solid GeO₂ from the Materials Project and solid MnO₂ from the Materials Project. Where the energy is below zero, the defect would form until it had moved the Fermi level. These energies put the crystal 76 meV per atom above its competing phases of other formulas, so it is taken as level with them, which narrows the chemical potentials' range or fixes them.", "At a charge of +1 the defect can capture an electron from the conduction-band bottom, which frees 3.77 eV. Its luminescence isn't settled, since its levels aren't, so these numbers are only for information. The atoms then move, by 2.9 amu^½ Å in mass-weighted distance, and give 1.18 eV to phonons, so the emission peaks at 2.59 eV. Of that relaxation, 0.34 eV is the correction for the cell's size, mostly for the ions' polarisation beyond it. The motion and its forces are only those within the cell. By the forces that set off that motion, the phonons' mean energy is 102 meV, and so the Huang–Rhys factor is 11. That makes the band 0.82 eV wide at half its height in the cold, and 0.83 eV at 300 K. The two states' parabolas cross 1.4 eV up, which is the classical barrier to capture without light. Any error in HSE06's gap passes into these energies.", "At a charge of 0, −2 and −3 at least one starting structure didn't settle, or rearranged the whole cell, and is left out. Where Mn has a partly filled d or f shell, its levels are less sure, since r²SCAN misplaces such a shell. At a charge of +3 a state with four unpaired electrons lay lowest in PBEsol, but had some of its charge in a band. So the one that was kept, with no unpaired electrons, may be an excited state, and that charge more stable than it seems.", "These further numbers aren't settled. A state at a charge of −2 isn't counted, since the whole cell rearranged. If it is counted, then by r²SCAN's own states, at +3, +2, +1, 0, −1 and −2, (−1/−2) lies 0.28 eV below the conduction-band bottom."]}, "run_times": {"this_property": ["Our DFT code, r²SCAN single point, 2 runs (18 atoms): 11 s (45 k-points) and 33 s (144 k-points) on 4 vCPUs (Intel Xeon).", "Our DFT code, HSE06 single point with band energies (18 atoms, 18 k-points, bands at 1 k-point): 44 s on 16 vCPUs (AMD EPYC).", "Our DFT code, r²SCAN single point with band energies (18 atoms, 81 k-points, bands at 4 k-points): 22 s on 4 vCPUs (Intel Xeon Platinum 8488C).", "Our DFT code, r²SCAN DFPT Γ-point phonons, permittivity and Born charges with their ground state (18 atoms, 45 k-points, further k-points of its own for the field's response): 25 s on 16 vCPUs (AMD EPYC).", "pydefect, finite-size charge corrections, 41 runs: 2 to 4 s each on 4 vCPUs, summing to 99 s.", "Its runs, timed or not, include those on the perfect crystal, and any on an element, but not those behind its hull of competing phases."]}}